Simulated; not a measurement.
{"formula": "VPt8", "space_group": "I4/mmm", "property": "relaxed structure and formation energy", "method": {"name": "r²SCAN", "program": "our DFT code", "known_error": "On alloys and other crystals with few anions or none in our tests, it missed measured formation enthalpies by 0.05 eV per atom and volumes by 1.5% on average."}, "notes": ["A learned potential took the relaxation's first steps, and DFT finished it. No distortion of lower symmetry was looked for, except any that an order of spins or orbitals brings, so the crystal may be unstable against one.", "The values with spin–orbit coupling rest on a further run, with no atom moved. All the others leave it out. In our tests on six compounds, our DFT code and VASP differed by 0.01 eV per atom on average in the coupling's effect on the formation energy.", "The hull is built from a list of measured and predicted phases of these elements, in the same method. Most of those were relaxed by a learned potential and then loosely by DFT, which in a few left the potential's cell as it was.", "In our tests the cohesive energies of 22 transition metals missed by 0.4 eV per atom on average, and a compound carries its elements' errors in proportion.", "The states at the Fermi level are averaged over about 0.1 eV.", "A label such as Pt1 counts that element's sites, in the structure's order.", "The formation energy is relative to bcc V and fcc Pt.", "Our list of phases has no other structure of this formula, so none was compared."], "caution": "Some of these results are doubtful; see the notes after them.", "values": {"formation_energy_eV_per_atom": -0.294, "energy_above_hull_meV_per_atom": 0, "cohesive_energy_eV_per_atom": 5.86, "band_gap_eV": 0.0, "states_at_fermi_level_per_eV_per_atom": 1.0, "unenhanced_sommerfeld_coefficient_mJ_per_K2_per_mol_of_atoms": 2.36, "density_g_per_cm3": 19.87, "volume_Å3_per_atom": 14.97, "magnetic_order": "none", "list_of_orders": [{"order": "spins opposed in all of the V–V pairs at 3.89 Å and half at 6.20 Å (0.7 μB on V)", "energy_meV_per_magnetic_atom": -1.8}, {"order": "parallel spins (0.6 μB on V)", "energy_meV_per_magnetic_atom": 0}, {"order": "spins opposed in none of the V–V pairs at 3.89 Å and all at 6.20 Å (0.6 μB on V)", "energy_meV_per_magnetic_atom": 2.3}, {"order": "no moments", "energy_meV_per_magnetic_atom": 4.4}], "formation_energy_with_spin_orbit_eV_per_atom": -0.281, "band_gap_with_spin_orbit_eV": 0.0, "states_at_fermi_level_with_spin_orbit_per_eV_per_atom": 1.04, "dimensions_of_bonding": 3, "is_polar": false, "nearest_neighbours_Å": {"Pt–Pt": 2.68, "V–Pt": 2.71}, "neighbours": {"V": "12 Pt (8 at 2.71 and 4 at 2.73 Å) [cuboctahedron]", "Pt1": "10 Pt at 2.68 to 2.87 Å and 2 V at 2.71 Å [cuboctahedron]", "Pt2": "1 V at 2.73 Å and 11 Pt at 2.74 to 2.87 Å [cuboctahedron]"}, "shortest_distances_of_other_pairs_Å": {"V–V": 3.88}, "lowest_mixture_of_other_formulas": [{"formula": "VPt7", "space_group": "I4/mmm", "share_of_atoms": 0.889, "formation_energy_eV_per_atom": -0.296, "structure_is_from": "Alexandria"}, {"formula": "Pt", "share_of_atoms": 0.111}], "energy_above_that_mixture_meV_per_atom": -31}, "structure": {"cell": {"a": 8.335, "c": 3.878}, "sites": [["V", "2a", 0, 0, 0], ["Pt", "8h", 0.3395, 0.3395, 0], ["Pt", "8i", 0.3281, 0, 0]], "relaxed_in": "r²SCAN", "before_relaxation": {"source": "a calculated one from the Materials Project", "space_group": "I4/mmm", "cell": {"a": 8.333, "c": 3.89}, "sites": [["V", "2a", 0, 0, 0], ["Pt", "8h", 0.3395, 0.3395, 0], ["Pt", "8i", 0.328, 0, 0]]}}, "notes_on_the_results": {"notes": ["The relaxed crystal is itself among the listed phases, one from the Materials Project, and the Materials Project or the COD lists a sample in its space group.", "This is the lowest state found from five collinear starts. The list's distances and energies, per V, are from rougher runs with fewer k-points, on the structure relaxed from parallel spins. With the two compared states relaxed and with the full k-points, none of them keeps its moments. The list leaves out further states, from +4.9 up.", "With fewer k-points, parallel spins kept moments of up to 0.6 μB, which their final run lost."]}, "run_times": {"relaxation_and_ground_state": ["Our DFT code, r²SCAN single point, 10 runs (9 atoms): from 10 s (320 k-points, light settings) to 4.0 min (648 k-points, spin-polarised) on 4 vCPUs, summing to 18 min.", "Our DFT code, r²SCAN single point, 3 runs (18 atoms, spin-polarised, light settings): from 49 s to 60 s (both of those: 160 k-points) on 16 vCPUs, summing to 2.8 min.", "Our DFT code, r²SCAN relaxation, 5 runs (5 steps): from 38 s (9 atoms, 648 k-points) to 4.8 min (18 atoms, 144 k-points, spin-polarised) on 16 vCPUs, summing to 11 min.", "Our DFT code, r²SCAN relaxation (9 atoms, 320 k-points, 4 steps): 38 s on 4 vCPUs (AMD EPYC).", "Our DFT code, r²SCAN single point with band energies (9 atoms, 320 k-points, bands at 159 k-points): 49 s on 4 vCPUs (Intel Xeon).", "Our DFT code, r²SCAN single point with density of states (9 atoms, 192 k-points, 1,536-point k-mesh for the density of states): 39 s on 4 vCPUs (Intel Xeon).", "Our DFT code, r²SCAN+SOC single point with density of states (9 atoms, 192 k-points, 1,536-point k-mesh for the density of states): 2.1 min on 16 vCPUs (Intel Xeon).", "Together these used 5.5 vCPU-hours."]}}